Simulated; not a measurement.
{"series": "on α-cristobalite SiO₂(101) with 4.9 single silanols per nm²: first Co(iPr-amd)₂ binds at O–H and loses iPr-amd as HiPr-amd; and in this step HY replaces the grafted group's iPr-amd with Y, releasing HiPr-amd", "what_changes": "the molecule HY", "about": "These values are gathered from the members' own records, and the series may have further members that aren't given here. A pair of members is compared in the methods that have both. The methods disagree on it if two put it in opposite orders, each by more than any stated margin, and it's otherwise too close to tell if one is within that margin. Signs are counted likewise. A percentage is null where the mean size is within the margin. Agreement between methods doesn't show that they're right.", "quantities": [{"quantity": "the barrier from the lowest earlier minimum on the surface to the saddle, in eV", "methods_and_checks": ["Plane-wave PAW DFT on slabs in the DFT code, with no zero-point terms. A learned potential proposed the structures, r²SCAN+rVV10 converged them, and any other method is a single point on those. This sort of step missed our check against measurements. Against 4 measured apparent activation energies, of silanes with silica's OH and of water with Al–CH₃, with zero-point terms added, r²SCAN+rVV10 was off by 0.27 eV on average (31% of their mean size), and too low in 2. On the same structures the error was 0.26 eV (30%) in HSE06-D3(BJ), 0.28 eV (33%) in rev-vdW-DF2, 0.48 eV (56%) in RPBE. Of 5 differences over 0.3 eV between those cases, r²SCAN+rVV10 had the right sign in 3, and was off by 0.45 eV (55%) on average. One reference was measured in supercritical CO₂, and one is our slope through two measured rates. No barrier of a metal precursor, or on a nitride, was checked. As a rough test of energies, one molecule's ligand exchanges in r²SCAN+rVV10 released this share of a whole cycle's measured heat, which includes the film's condensation: 72% for Al₂O₃. RPBE has no dispersion term, so can put a state that dispersion binds, as it does a large adsorbed molecule, far too high. The methods' agreement is therefore also counted without it."], "members": [{"member": "HCOOH", "note": "Its own record lists a doubt. Its path was built on a form of the surface that lies above the prepared one, by 0.41 eV in r²SCAN+rVV10.", "r²SCAN+rVV10": 0.16, "HSE06-D3(BJ)": 0.17, "rev-vdW-DF2": 0.18, "RPBE": 0.14, "ωB97M-V": 0.1}, {"member": "H₂", "note": "Its own record lists a doubt. Its path was built on a form of the surface that lies above the prepared one, by 0.41 eV in r²SCAN+rVV10.", "r²SCAN+rVV10": 0.46, "HSE06-D3(BJ)": 0.58, "rev-vdW-DF2": 0.5, "RPBE": 0.6, "ωB97M-V": 0.7}, {"member": "H₂O", "note": "Its own record lists a doubt. Its path was built on a form of the surface that lies above the prepared one, by 0.41 eV in r²SCAN+rVV10.", "r²SCAN+rVV10": 0.26, "HSE06-D3(BJ)": 0.31, "rev-vdW-DF2": 0.32, "RPBE": 0.17, "ωB97M-V": 0.3}, {"member": "H₂S", "note": "Its own record lists a doubt. Its path was built on a form of the surface that lies above the prepared one, by 0.41 eV in r²SCAN+rVV10.", "r²SCAN+rVV10": 0.22, "HSE06-D3(BJ)": 0.21, "rev-vdW-DF2": 0.27, "RPBE": 0.66, "ωB97M-V": 0.23}, {"member": "NH₃", "note": "Its own record lists a doubt. Its path was built on a form of the surface that lies above the prepared one, by 0.41 eV in r²SCAN+rVV10.", "r²SCAN+rVV10": 0.7, "HSE06-D3(BJ)": 0.72, "rev-vdW-DF2": 0.71, "RPBE": 0.65, "ωB97M-V": 0.79}, {"member": "N₂H₄", "note": "Its own record lists a doubt. ", "r²SCAN+rVV10": 0.4, "HSE06-D3(BJ)": 0.44, "rev-vdW-DF2": 0.32, "RPBE": 0.25, "ωB97M-V": 0.59}], "agreement": {"margin": 0.03, "all methods but RPBE": {"on_each_member's_sign": {"agree": 6, "disagree": 0}, "on_each_pair's_order": {"agree": 14, "disagree": 0, "too_close_to_tell": 1}}, "all methods": {"on_each_member's_sign": {"agree": 6, "disagree": 0}, "on_each_pair's_order": {"agree": 9, "disagree": 3, "too_close_to_tell": 3}}, "HSE06-D3(BJ) against r²SCAN+rVV10": {"on_each_member's_sign": {"agree": 6, "disagree": 0}, "on_each_pair's_order": {"agree": 15, "disagree": 0}, "mean_difference": 0.0383, "mean_absolute_difference_as_percent_of_the_mean_size": 11.4, "mean_absolute_difference_in_changes_between_members_as_percent_of_their_mean_size": 22.2}, "rev-vdW-DF2 against r²SCAN+rVV10": {"on_each_member's_sign": {"agree": 6, "disagree": 0}, "on_each_pair's_order": {"agree": 14, "disagree": 0, "too_close_to_tell": 1}, "mean_difference": 0.0167, "mean_absolute_difference_as_percent_of_the_mean_size": 11.8, "mean_absolute_difference_in_changes_between_members_as_percent_of_their_mean_size": 23.6}, "ωB97M-V against r²SCAN+rVV10": {"on_each_member's_sign": {"agree": 6, "disagree": 0}, "on_each_pair's_order": {"agree": 15, "disagree": 0}, "mean_difference": 0.085, "mean_absolute_difference_as_percent_of_the_mean_size": 28.6, "mean_absolute_difference_in_changes_between_members_as_percent_of_their_mean_size": 58.7}, "RPBE against r²SCAN+rVV10": {"on_each_member's_sign": {"agree": 6, "disagree": 0}, "on_each_pair's_order": {"agree": 10, "disagree": 3, "too_close_to_tell": 2}, "mean_difference": 0.045, "mean_absolute_difference_as_percent_of_the_mean_size": 40.5, "mean_absolute_difference_in_changes_between_members_as_percent_of_their_mean_size": 103.1}}}, {"quantity": "the largest rise on the whole way from the reactants to the products, any desorption included, in eV", "methods_and_checks": ["Plane-wave PAW DFT on slabs in the DFT code, with no zero-point terms. A learned potential proposed the structures, r²SCAN+rVV10 converged them, and any other method is a single point on those. This sort of step missed our check against measurements. Against 4 measured apparent activation energies, of silanes with silica's OH and of water with Al–CH₃, with zero-point terms added, r²SCAN+rVV10 was off by 0.27 eV on average (31% of their mean size), and too low in 2. On the same structures the error was 0.26 eV (30%) in HSE06-D3(BJ), 0.28 eV (33%) in rev-vdW-DF2, 0.48 eV (56%) in RPBE. Of 5 differences over 0.3 eV between those cases, r²SCAN+rVV10 had the right sign in 3, and was off by 0.45 eV (55%) on average. One reference was measured in supercritical CO₂, and one is our slope through two measured rates. No barrier of a metal precursor, or on a nitride, was checked. As a rough test of energies, one molecule's ligand exchanges in r²SCAN+rVV10 released this share of a whole cycle's measured heat, which includes the film's condensation: 72% for Al₂O₃. RPBE has no dispersion term, so can put a state that dispersion binds, as it does a large adsorbed molecule, far too high. The methods' agreement is therefore also counted without it."], "members": [{"member": "HCOOH", "note": "Its own record lists a doubt. Its path was built on a form of the surface that lies above the prepared one, by 0.41 eV in r²SCAN+rVV10.", "r²SCAN+rVV10": 1.74, "HSE06-D3(BJ)": 1.65, "rev-vdW-DF2": 1.64, "RPBE": 0.36, "ωB97M-V": 1.67}, {"member": "H₂", "note": "Its own record lists a doubt. Its path was built on a form of the surface that lies above the prepared one, by 0.41 eV in r²SCAN+rVV10.", "r²SCAN+rVV10": 1.86, "HSE06-D3(BJ)": 1.74, "rev-vdW-DF2": 1.7, "RPBE": 0.66, "ωB97M-V": 1.81}, {"member": "H₂O", "note": "Its own record lists a doubt. Its path was built on a form of the surface that lies above the prepared one, by 0.41 eV in r²SCAN+rVV10.", "r²SCAN+rVV10": 1.89, "HSE06-D3(BJ)": 1.85, "rev-vdW-DF2": 1.56, "RPBE": 0.37, "ωB97M-V": 1.96}, {"member": "H₂S", "note": "Its own record lists a doubt. Its path was built on a form of the surface that lies above the prepared one, by 0.41 eV in r²SCAN+rVV10.", "r²SCAN+rVV10": 1.28, "HSE06-D3(BJ)": 1.27, "rev-vdW-DF2": 1.18, "RPBE": 0.66, "ωB97M-V": 1.32}, {"member": "NH₃", "note": "Its own record lists a doubt. Its path was built on a form of the surface that lies above the prepared one, by 0.41 eV in r²SCAN+rVV10.", "r²SCAN+rVV10": 2.13, "HSE06-D3(BJ)": 2.15, "rev-vdW-DF2": 1.88, "RPBE": 0.65, "ωB97M-V": 2.18}, {"member": "N₂H₄", "note": "Its own record lists a doubt. ", "r²SCAN+rVV10": 1.94, "HSE06-D3(BJ)": 1.96, "rev-vdW-DF2": 1.61, "RPBE": 0.26, "ωB97M-V": 2.11}], "agreement": {"margin": 0.03, "all methods but RPBE": {"on_each_member's_sign": {"agree": 6, "disagree": 0}, "on_each_pair's_order": {"agree": 11, "disagree": 3, "too_close_to_tell": 1}}, "all methods": {"on_each_member's_sign": {"agree": 6, "disagree": 0}, "on_each_pair's_order": {"agree": 4, "disagree": 8, "too_close_to_tell": 3}}, "HSE06-D3(BJ) against r²SCAN+rVV10": {"on_each_member's_sign": {"agree": 6, "disagree": 0}, "on_each_pair's_order": {"agree": 14, "disagree": 0, "too_close_to_tell": 1}, "mean_difference": -0.0367, "mean_absolute_difference_as_percent_of_the_mean_size": 2.8, "mean_absolute_difference_in_changes_between_members_as_percent_of_their_mean_size": 21.7}, "rev-vdW-DF2 against r²SCAN+rVV10": {"on_each_member's_sign": {"agree": 6, "disagree": 0}, "on_each_pair's_order": {"agree": 11, "disagree": 2, "too_close_to_tell": 2}, "mean_difference": -0.212, "mean_absolute_difference_as_percent_of_the_mean_size": 11.7, "mean_absolute_difference_in_changes_between_members_as_percent_of_their_mean_size": 39.5}, "ωB97M-V against r²SCAN+rVV10": {"on_each_member's_sign": {"agree": 6, "disagree": 0}, "on_each_pair's_order": {"agree": 14, "disagree": 0, "too_close_to_tell": 1}, "mean_difference": 0.035, "mean_absolute_difference_as_percent_of_the_mean_size": 4.2, "mean_absolute_difference_in_changes_between_members_as_percent_of_their_mean_size": 32.2}, "RPBE against r²SCAN+rVV10": {"on_each_member's_sign": {"agree": 6, "disagree": 0}, "on_each_pair's_order": {"agree": 4, "disagree": 6, "too_close_to_tell": 5}, "mean_difference": -1.31, "mean_absolute_difference_as_percent_of_the_mean_size": 72.7, "mean_absolute_difference_in_changes_between_members_as_percent_of_their_mean_size": 130.3}}}, {"quantity": "the saddle's energy from the gas, in eV", "methods_and_checks": ["Plane-wave PAW DFT on slabs in the DFT code, with no zero-point terms. A learned potential proposed the structures, r²SCAN+rVV10 converged them, and any other method is a single point on those. This sort of step missed our check against measurements. Against 4 measured apparent activation energies, of silanes with silica's OH and of water with Al–CH₃, with zero-point terms added, r²SCAN+rVV10 was off by 0.27 eV on average (31% of their mean size), and too low in 2. On the same structures the error was 0.26 eV (30%) in HSE06-D3(BJ), 0.28 eV (33%) in rev-vdW-DF2, 0.48 eV (56%) in RPBE. Of 5 differences over 0.3 eV between those cases, r²SCAN+rVV10 had the right sign in 3, and was off by 0.45 eV (55%) on average. One reference was measured in supercritical CO₂, and one is our slope through two measured rates. No barrier of a metal precursor, or on a nitride, was checked. As a rough test of energies, one molecule's ligand exchanges in r²SCAN+rVV10 released this share of a whole cycle's measured heat, which includes the film's condensation: 72% for Al₂O₃. RPBE has no dispersion term, so can put a state that dispersion binds, as it does a large adsorbed molecule, far too high. The methods' agreement is therefore also counted without it."], "members": [{"member": "HCOOH", "note": "Its own record lists a doubt. Its path was built on a form of the surface that lies above the prepared one, by 0.41 eV in r²SCAN+rVV10.", "r²SCAN+rVV10": -0.59, "HSE06-D3(BJ)": -0.54, "rev-vdW-DF2": -0.5, "RPBE": -0.06, "ωB97M-V": -0.53}, {"member": "H₂", "note": "Its own record lists a doubt. Its path was built on a form of the surface that lies above the prepared one, by 0.41 eV in r²SCAN+rVV10.", "r²SCAN+rVV10": 0.41, "HSE06-D3(BJ)": 0.5, "rev-vdW-DF2": 0.44, "RPBE": 0.66, "ωB97M-V": 0.62}, {"member": "H₂O", "note": "Its own record lists a doubt. Its path was built on a form of the surface that lies above the prepared one, by 0.41 eV in r²SCAN+rVV10.", "r²SCAN+rVV10": -0.58, "HSE06-D3(BJ)": -0.48, "rev-vdW-DF2": -0.43, "RPBE": -0.11, "ωB97M-V": -0.45}, {"member": "H₂S", "note": "Its own record lists a doubt. Its path was built on a form of the surface that lies above the prepared one, by 0.41 eV in r²SCAN+rVV10.", "r²SCAN+rVV10": -0.36, "HSE06-D3(BJ)": -0.36, "rev-vdW-DF2": -0.35, "RPBE": 0.26, "ωB97M-V": -0.21}, {"member": "NH₃", "note": "Its own record lists a doubt. Its path was built on a form of the surface that lies above the prepared one, by 0.41 eV in r²SCAN+rVV10.", "r²SCAN+rVV10": -0.31, "HSE06-D3(BJ)": -0.26, "rev-vdW-DF2": -0.27, "RPBE": 0.13, "ωB97M-V": -0.14}, {"member": "N₂H₄", "note": "Its own record lists a doubt. ", "r²SCAN+rVV10": -0.82, "HSE06-D3(BJ)": -0.68, "rev-vdW-DF2": -0.74, "RPBE": -0.15, "ωB97M-V": -0.55}], "agreement": {"margin": 0.03, "all methods but RPBE": {"on_each_member's_sign": {"agree": 6, "disagree": 0}, "on_each_pair's_order": {"agree": 13, "disagree": 0, "too_close_to_tell": 2}}, "all methods": {"on_each_member's_sign": {"agree": 4, "disagree": 2}, "on_each_pair's_order": {"agree": 12, "disagree": 2, "too_close_to_tell": 1}}, "HSE06-D3(BJ) against r²SCAN+rVV10": {"on_each_member's_sign": {"agree": 6, "disagree": 0}, "on_each_pair's_order": {"agree": 14, "disagree": 0, "too_close_to_tell": 1}, "mean_difference": 0.0717, "mean_absolute_difference_as_percent_of_the_mean_size": 14.0, "mean_absolute_difference_in_changes_between_members_as_percent_of_their_mean_size": 12.3}, "rev-vdW-DF2 against r²SCAN+rVV10": {"on_each_member's_sign": {"agree": 6, "disagree": 0}, "on_each_pair's_order": {"agree": 14, "disagree": 0, "too_close_to_tell": 1}, "mean_difference": 0.0667, "mean_absolute_difference_as_percent_of_the_mean_size": 13.0, "mean_absolute_difference_in_changes_between_members_as_percent_of_their_mean_size": 12.8}, "ωB97M-V against r²SCAN+rVV10": {"on_each_member's_sign": {"agree": 6, "disagree": 0}, "on_each_pair's_order": {"agree": 13, "disagree": 0, "too_close_to_tell": 2}, "mean_difference": 0.165, "mean_absolute_difference_as_percent_of_the_mean_size": 32.2, "mean_absolute_difference_in_changes_between_members_as_percent_of_their_mean_size": 18.2}, "RPBE against r²SCAN+rVV10": {"on_each_member's_sign": {"agree": 4, "disagree": 2}, "on_each_pair's_order": {"agree": 13, "disagree": 1, "too_close_to_tell": 1}, "mean_difference": 0.497, "mean_absolute_difference_as_percent_of_the_mean_size": 97.1, "mean_absolute_difference_in_changes_between_members_as_percent_of_their_mean_size": 37.4}}}, {"quantity": "the adsorption energy, in eV", "methods_and_checks": ["Plane-wave PAW DFT on slabs in the DFT code, with no zero-point terms. A learned potential proposed the structures, r²SCAN+rVV10 converged them, and any other method is a single point on those. This sort of step missed our check against measurements. Against 4 measured apparent activation energies, of silanes with silica's OH and of water with Al–CH₃, with zero-point terms added, r²SCAN+rVV10 was off by 0.27 eV on average (31% of their mean size), and too low in 2. On the same structures the error was 0.26 eV (30%) in HSE06-D3(BJ), 0.28 eV (33%) in rev-vdW-DF2, 0.48 eV (56%) in RPBE. Of 5 differences over 0.3 eV between those cases, r²SCAN+rVV10 had the right sign in 3, and was off by 0.45 eV (55%) on average. One reference was measured in supercritical CO₂, and one is our slope through two measured rates. No barrier of a metal precursor, or on a nitride, was checked. As a rough test of energies, one molecule's ligand exchanges in r²SCAN+rVV10 released this share of a whole cycle's measured heat, which includes the film's condensation: 72% for Al₂O₃. RPBE has no dispersion term, so can put a state that dispersion binds, as it does a large adsorbed molecule, far too high. The methods' agreement is therefore also counted without it."], "members": [{"member": "HCOOH", "note": "Its own record lists a doubt. Its path was built on a form of the surface that lies above the prepared one, by 0.41 eV in r²SCAN+rVV10.", "r²SCAN+rVV10": -0.75, "HSE06-D3(BJ)": -0.71, "rev-vdW-DF2": -0.68, "RPBE": -0.2, "ωB97M-V": -0.64}, {"member": "H₂", "note": "Its own record lists a doubt. Its path was built on a form of the surface that lies above the prepared one, by 0.41 eV in r²SCAN+rVV10.", "r²SCAN+rVV10": -0.06, "HSE06-D3(BJ)": -0.08, "rev-vdW-DF2": -0.06, "RPBE": 0.06, "ωB97M-V": -0.08}, {"member": "H₂O", "note": "Its own record lists a doubt. Its path was built on a form of the surface that lies above the prepared one, by 0.41 eV in r²SCAN+rVV10.", "r²SCAN+rVV10": -0.84, "HSE06-D3(BJ)": -0.79, "rev-vdW-DF2": -0.75, "RPBE": -0.28, "ωB97M-V": -0.75}, {"member": "H₂S", "note": "Its own record lists a doubt. Its path was built on a form of the surface that lies above the prepared one, by 0.41 eV in r²SCAN+rVV10.", "r²SCAN+rVV10": -0.58, "HSE06-D3(BJ)": -0.57, "rev-vdW-DF2": -0.62, "RPBE": -0.4, "ωB97M-V": -0.43}, {"member": "NH₃", "note": "Its own record lists a doubt. Its path was built on a form of the surface that lies above the prepared one, by 0.41 eV in r²SCAN+rVV10.", "r²SCAN+rVV10": -1.02, "HSE06-D3(BJ)": -0.98, "rev-vdW-DF2": -0.98, "RPBE": -0.51, "ωB97M-V": -0.93}, {"member": "N₂H₄", "note": "Its own record lists a doubt. ", "r²SCAN+rVV10": -1.21, "HSE06-D3(BJ)": -1.12, "rev-vdW-DF2": -1.06, "RPBE": -0.4, "ωB97M-V": -1.14}], "agreement": {"margin": 0.03, "all methods but RPBE": {"on_each_member's_sign": {"agree": 6, "disagree": 0}, "on_each_pair's_order": {"agree": 15, "disagree": 0}}, "all methods": {"on_each_member's_sign": {"agree": 5, "disagree": 1}, "on_each_pair's_order": {"agree": 11, "disagree": 3, "too_close_to_tell": 1}}, "HSE06-D3(BJ) against r²SCAN+rVV10": {"on_each_member's_sign": {"agree": 6, "disagree": 0}, "on_each_pair's_order": {"agree": 15, "disagree": 0}, "mean_difference": 0.035, "mean_absolute_difference_as_percent_of_the_mean_size": 5.6, "mean_absolute_difference_in_changes_between_members_as_percent_of_their_mean_size": 9.4}, "rev-vdW-DF2 against r²SCAN+rVV10": {"on_each_member's_sign": {"agree": 6, "disagree": 0}, "on_each_pair's_order": {"agree": 15, "disagree": 0}, "mean_difference": 0.0517, "mean_absolute_difference_as_percent_of_the_mean_size": 8.7, "mean_absolute_difference_in_changes_between_members_as_percent_of_their_mean_size": 17.5}, "ωB97M-V against r²SCAN+rVV10": {"on_each_member's_sign": {"agree": 6, "disagree": 0}, "on_each_pair's_order": {"agree": 15, "disagree": 0}, "mean_difference": 0.0817, "mean_absolute_difference_as_percent_of_the_mean_size": 11.9, "mean_absolute_difference_in_changes_between_members_as_percent_of_their_mean_size": 13.5}, "RPBE against r²SCAN+rVV10": {"on_each_member's_sign": {"agree": 5, "disagree": 1}, "on_each_pair's_order": {"agree": 11, "disagree": 3, "too_close_to_tell": 1}, "mean_difference": 0.455, "mean_absolute_difference_as_percent_of_the_mean_size": 61.2, "mean_absolute_difference_in_changes_between_members_as_percent_of_their_mean_size": 64.7}}}, {"quantity": "the reaction energy, in eV", "methods_and_checks": ["Plane-wave PAW DFT on slabs in the DFT code, with no zero-point terms. A learned potential proposed the structures, r²SCAN+rVV10 converged them, and any other method is a single point on those. This sort of step missed our check against measurements. Against 4 measured apparent activation energies, of silanes with silica's OH and of water with Al–CH₃, with zero-point terms added, r²SCAN+rVV10 was off by 0.27 eV on average (31% of their mean size), and too low in 2. On the same structures the error was 0.26 eV (30%) in HSE06-D3(BJ), 0.28 eV (33%) in rev-vdW-DF2, 0.48 eV (56%) in RPBE. Of 5 differences over 0.3 eV between those cases, r²SCAN+rVV10 had the right sign in 3, and was off by 0.45 eV (55%) on average. One reference was measured in supercritical CO₂, and one is our slope through two measured rates. No barrier of a metal precursor, or on a nitride, was checked. As a rough test of energies, one molecule's ligand exchanges in r²SCAN+rVV10 released this share of a whole cycle's measured heat, which includes the film's condensation: 72% for Al₂O₃. RPBE has no dispersion term, so can put a state that dispersion binds, as it does a large adsorbed molecule, far too high. The methods' agreement is therefore also counted without it."], "members": [{"member": "HCOOH", "note": "Its own record lists a doubt. Its path was built on a form of the surface that lies above the prepared one, by 0.41 eV in r²SCAN+rVV10.", "r²SCAN+rVV10": 0.04, "HSE06-D3(BJ)": 0.06, "rev-vdW-DF2": 0.09, "RPBE": -0.63, "ωB97M-V": 0.02}, {"member": "H₂", "note": "Its own record lists a doubt. Its path was built on a form of the surface that lies above the prepared one, by 0.41 eV in r²SCAN+rVV10.", "r²SCAN+rVV10": 1.47, "HSE06-D3(BJ)": 1.43, "rev-vdW-DF2": 1.38, "RPBE": 0.43, "ωB97M-V": 1.48}, {"member": "H₂O", "note": "Its own record lists a doubt. Its path was built on a form of the surface that lies above the prepared one, by 0.41 eV in r²SCAN+rVV10.", "r²SCAN+rVV10": 0.54, "HSE06-D3(BJ)": 0.63, "rev-vdW-DF2": 0.45, "RPBE": -0.32, "ωB97M-V": 0.63}, {"member": "H₂S", "note": "Its own record lists a doubt. Its path was built on a form of the surface that lies above the prepared one, by 0.41 eV in r²SCAN+rVV10. In RPBE another of its products lies lower.", "r²SCAN+rVV10": 0.25, "HSE06-D3(BJ)": 0.27, "rev-vdW-DF2": 0.18, "RPBE": -0.56, "ωB97M-V": 0.4}, {"member": "NH₃", "note": "Its own record lists a doubt. Its path was built on a form of the surface that lies above the prepared one, by 0.41 eV in r²SCAN+rVV10.", "r²SCAN+rVV10": 0.82, "HSE06-D3(BJ)": 0.87, "rev-vdW-DF2": 0.71, "RPBE": 0.11, "ωB97M-V": 0.96}, {"member": "N₂H₄", "note": "Its own record lists a doubt. In RPBE another of its products lies lower.", "r²SCAN+rVV10": 0.56, "HSE06-D3(BJ)": 0.72, "rev-vdW-DF2": 0.47, "RPBE": -0.07, "ωB97M-V": 0.77}], "agreement": {"margin": 0.03, "all methods but RPBE": {"on_each_member's_sign": {"agree": 5, "disagree": 0, "too_close_to_tell": 1}, "on_each_pair's_order": {"agree": 14, "disagree": 0, "too_close_to_tell": 1}}, "all methods": {"on_each_member's_sign": {"agree": 2, "disagree": 4}, "on_each_pair's_order": {"agree": 14, "disagree": 0, "too_close_to_tell": 1}}, "HSE06-D3(BJ) against r²SCAN+rVV10": {"on_each_member's_sign": {"agree": 6, "disagree": 0}, "on_each_pair's_order": {"agree": 14, "disagree": 0, "too_close_to_tell": 1}, "mean_difference": 0.05, "mean_absolute_difference_as_percent_of_the_mean_size": 10.3, "mean_absolute_difference_in_changes_between_members_as_percent_of_their_mean_size": 14.0}, "rev-vdW-DF2 against r²SCAN+rVV10": {"on_each_member's_sign": {"agree": 6, "disagree": 0}, "on_each_pair's_order": {"agree": 14, "disagree": 0, "too_close_to_tell": 1}, "mean_difference": -0.0667, "mean_absolute_difference_as_percent_of_the_mean_size": 13.6, "mean_absolute_difference_in_changes_between_members_as_percent_of_their_mean_size": 9.7}, "ωB97M-V against r²SCAN+rVV10": {"on_each_member's_sign": {"agree": 5, "disagree": 0, "too_close_to_tell": 1}, "on_each_pair's_order": {"agree": 14, "disagree": 0, "too_close_to_tell": 1}, "mean_difference": 0.0967, "mean_absolute_difference_as_percent_of_the_mean_size": 16.8, "mean_absolute_difference_in_changes_between_members_as_percent_of_their_mean_size": 18.2}, "RPBE against r²SCAN+rVV10": {"on_each_member's_sign": {"agree": 2, "disagree": 4}, "on_each_pair's_order": {"agree": 14, "disagree": 0, "too_close_to_tell": 1}, "mean_difference": -0.787, "mean_absolute_difference_as_percent_of_the_mean_size": 128.3, "mean_absolute_difference_in_changes_between_members_as_percent_of_their_mean_size": 30.6}}}]}